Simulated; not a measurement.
{"subject": "Diffusion of Mg along the Σ13 (31-40)[0001] symmetric tilt boundary of Ru (hcp)", "series": ["Solutes and the host's own atoms diffusing along the Σ13 (31-40)[0001] symmetric tilt boundary of Ru (hcp), in which the moving element changes", "Diffusion of Mg along grain boundaries of Ru (hcp), in which the boundary changes", "Diffusion of Mg along the Σ13 (31-40)[0001] symmetric tilt boundary of metals, in which the host changes"], "method": "Plane-wave PAW r²SCAN, at a cutoff of 450 eV, with no spin–orbit coupling, zero-point energy, tunnelling or entropy. The periodic cell has 144 sites and one defect, 8.5 Å from its images. Its size is fixed, as are the atoms at its second boundary, 12.0 Å away. The perfect crystal's cell has 96 sites, and meshes that are about as dense. A learned potential proposed the defect's forms and the hops between them, some of several atoms at once, within about 4.5 Å of the boundary. An optimiser of ours then relaxed on r²SCAN's forces the forms that might be lowest, and the forms and saddles of the lowest routes, aiming at 0.03 eV/Å, on 5 k-points and with a Gaussian smearing of 0.25 eV. Those runs had no spin. It passed by those of the host's hops that the potential, corrected by the case's DFT results, put about 0.3 eV or more under their route's top. Hops in which atoms pass from site to site in a ring round the cell were left out. Each relaxed hop was traced from end to end, in steps that move no atom by more than about 1 Å, so a short one may have no points but its ends and its top. No frequencies were calculated. Each energy is a single point on 30 k-points, with a search for lower electronic states, extrapolated from a smearing of 0.15 eV. There the program solves a few k-points and interpolates to the rest, and the search's trials take a coarser mesh. The other methods are such single points on r²SCAN's deciding structures, on 30 k-points, scaled to their own volume of Ru: PBEsol (360 eV, lengths × 0.9954) and RPBE (360 eV, lengths × 1.0116). Lengths, charges and moments are r²SCAN's. A route is a chain of hops that carries Mg on without end, at least partly along the named direction, and its migration barrier is its highest point over that defect's lowest form. A guest and its vacancy or extra atom travel together, within about half the cell's width, so routes on which they part are left out. Each activation energy counts from the lowest state in its own cell, so where the boundary binds the mover it can have a higher one than the crystal and still carry more. An activation energy adds the cost of forming that defect from the lowest state of Mg in the same cell, with the host's atoms taken from or given to the perfect crystal.", "known_errors": "In random cases without a gap, a second search, twice as hard and on another potential, changed the easiest direction's value by 0.03 eV on average (2% of the mean value), and by over 0.1 eV in 4 of 32, and the other direction's by 0.02 eV on average (1% of the mean value), and by over 0.1 eV in 3 of 32. In tests, mostly of metals' grain boundaries, a new search in a cell of about twice the area changed the easiest direction's value by 0.15 eV on average (8% of the mean value), and by over 0.1 eV in 7 of 12, and the other direction's by 0.13 eV on average (6% of the mean value), and by over 0.1 eV in 3 of 11. One ordered boundary or interface at 0 K isn't a real one, which is more disordered and has many routes.", "lab_check": "This sort missed its lab check, of activation energies in metals. Differences between guests in one metal were off by 0.41 eV, or 148% of their measured size. Differences between metals' self-diffusion were off by 0.50 eV, or 54% of their measured size. Most guests' measurements are of the triple product, which includes segregation, and were compared with the route's top over the guest in the perfect crystal. The median of three of our higher-energy boundaries stood for a polycrystal. Each was taken in its easiest direction, though a real polycrystal needs the harder ones too.", "clean_boundary": {"method": "r²SCAN", "crystal": "hcp", "sigma": 13, "disorientation_deg": 27.8, "work_of_separation_J_m2": 5.06, "roomiest_hole_radius_A": 1.99, "roomiest_hole_radius_in_the_bulk_A": 1.89, "repeat_in_coincidence_cells": 1, "found_by": "A search of 13,219 trials on interatomic potentials, ranked by the learned PET-MAD, varied the grains' slide, the boundary's number of atoms and its repeat, at the crystal's composition. r²SCAN relaxed the lowest candidates, and this is the lowest of those that ended soundly, or the simplest that ties with it."}, "doubts": ["Some of these results are doubtful; see the notes after them."], "in_the_perfect_crystal": [{"defect": "Mg on a site", "searched": {"PET-MAD": {"starts": 5, "forms": 1}, "r²SCAN": {"forms": 1}}, "forms": [{"form": "A", "Mg": {"neighbours_A": {"Ru": [2.69, 2.69, 2.69, 2.69, 2.69, 2.69, 2.74, 2.74, 2.74, 2.74, 2.74, 2.74]}, "next_atom_beyond_those_A": 3.77, "Voronoi_volume_A3": 14.1, "from_the_nearest_Ru_site_A": 0.0, "Bader_charge_e": 1.6}, "over_the_lowest_form_eV": {"r²SCAN": 0.0}}], "lowest_form_over_the_lowest_state_of_Mg_here_eV": {"r²SCAN": 0.0, "PBEsol": 0.0, "RPBE": 0.0}}, {"defect": "Mg in place of Ru, with one Ru vacancy", "searched": {"PET-MAD": {"starts": 40, "forms": 9, "paths": 32}, "r²SCAN": {"forms": 5, "paths": 3, "further_tops_looked_at": 1}}, "forms": [{"form": "A", "Mg": {"neighbours_A": {"Ru": [2.64, 2.65, 2.68, 2.68, 2.73, 2.73, 2.73, 2.78, 2.79, 2.8, 2.81]}, "next_atom_beyond_those_A": 3.66, "Voronoi_volume_A3": 15.7, "from_the_nearest_Ru_site_A": 0.15, "Bader_charge_e": 1.59}, "emptiest_Ru_site_before_it_was_emptied": {"neighbours_A": {"Ru": [2.64, 2.64, 2.64, 2.64, 2.64, 2.64, 2.7, 2.7, 2.7, 2.7, 2.7, 2.7]}, "next_atom_beyond_those_A": 3.78, "Voronoi_volume_A3": 13.5}, "nearest_atom_to_that_site_now_A": 2.5, "Mg_to_that_A": 2.5, "over_the_lowest_form_eV": {"r²SCAN": 0.0}}, {"form": "B", "Mg": {"neighbours_A": {"Ru": [2.66, 2.66, 2.68, 2.68, 2.69, 2.72, 2.74, 2.74, 2.78, 2.79, 2.87]}, "next_atom_beyond_those_A": 3.66, "Voronoi_volume_A3": 15.6, "from_the_nearest_Ru_site_A": 0.12, "Bader_charge_e": 1.58}, "emptiest_Ru_site_before_it_was_emptied": {"neighbours_A": {"Ru": [2.64, 2.64, 2.64, 2.64, 2.64, 2.64, 2.7, 2.7, 2.7, 2.7, 2.7, 2.7]}, "next_atom_beyond_those_A": 3.78, "Voronoi_volume_A3": 13.5}, "nearest_atom_to_that_site_now_A": 2.59, "Mg_to_that_A": 2.59, "over_the_lowest_form_eV": {"r²SCAN": 0.07}}, {"form": "C", "Mg": {"neighbours_A": {"Ru": [2.69, 2.69, 2.69, 2.69, 2.69, 2.69, 2.73, 2.74, 2.74, 2.74, 2.74, 2.75]}, "next_atom_beyond_those_A": 3.76, "Voronoi_volume_A3": 14.1, "from_the_nearest_Ru_site_A": 0.0, "Bader_charge_e": 1.59}, "emptiest_Ru_site_before_it_was_emptied": {"neighbours_A": {"Ru": [2.64, 2.64, 2.64, 2.64, 2.64, 2.64, 2.7, 2.7, 2.7, 2.7, 2.7, 2.7]}, "next_atom_beyond_those_A": 3.78, "Voronoi_volume_A3": 13.5}, "nearest_atom_to_that_site_now_A": 2.61, "Mg_to_that_A": 4.68, "over_the_lowest_form_eV": {"r²SCAN": 0.22}}], "lowest_form_over_the_lowest_state_of_Mg_here_eV": {"r²SCAN": 2.55, "PBEsol": 2.73, "RPBE": 2.38}, "main_hops": [{"hop": 1, "between_forms": ["B", "B"], "atoms_that_move_A": [["Mg", 2.47]], "Mg_at_the_top": {"neighbours_A": {"Ru": [2.43, 2.48, 2.49, 2.56, 2.89, 2.89, 2.89, 2.89]}, "next_atom_beyond_those_A": 3.48, "Voronoi_volume_A3": 17.4, "Bader_charge_e": 1.58}, "top_over_its_two_ends_eV": {"r²SCAN": [0.76, 0.76]}, "top_over_the_lowest_form_eV": {"r²SCAN": 0.83}}, {"hop": 2, "between_forms": ["B", "B"], "atoms_that_move_A": [["Ru", 2.77]], "Ru_at_the_top": {"neighbours_A": {"Ru": [2.37, 2.45, 2.45, 2.82, 2.82, 2.82, 2.82], "Mg": [2.58]}, "next_atom_beyond_those_A": 3.48, "Voronoi_volume_A3": 16.9, "Bader_charge_e": -0.11}, "top_over_its_two_ends_eV": {"r²SCAN": [2.22, 2.22]}, "top_over_the_lowest_form_eV": {"r²SCAN": 2.3}}, {"hop": 3, "between_forms": ["B", "C"], "atoms_that_move_A": [["Ru", 2.62]], "Ru_at_the_top": {"neighbours_A": {"Ru": [2.4, 2.44, 2.44, 2.53, 2.81, 2.81, 2.83, 2.83]}, "next_atom_beyond_those_A": 3.47, "Voronoi_volume_A3": 16.8, "Bader_charge_e": 0.06}, "top_over_its_two_ends_eV": {"r²SCAN": [2.27, 2.12]}, "top_over_the_lowest_form_eV": {"r²SCAN": 2.34}}], "lowest_route_in_any_direction": {"hops_in_a_repeat": 5, "repeat_A": 2.7, "highest_hop": 3, "migration_barrier_eV": {"r²SCAN": 2.34, "PBEsol": 2.43, "RPBE": 2.16}}}, {"defect": "Mg as an interstitial, or on a site beside an interstitial Ru atom", "not_calculated": "The learned potential put this defect's forms, and any routes that it found, over 1 eV above another's."}], "at_the_boundary": [{"defect": "Mg on a site", "searched": {"PET-MAD": {"starts": 29, "forms": 13}, "r²SCAN": {"forms": 1}}, "forms": [{"form": "A", "Mg": {"height_A": 0.76, "neighbours_A": {"Ru": [2.69, 2.72, 2.83, 2.83, 2.85, 2.85, 2.85, 2.85, 2.89, 3.03, 3.03, 3.09, 3.13, 3.28]}, "next_atom_beyond_those_A": 3.48, "Voronoi_volume_A3": 16.6, "from_the_nearest_Ru_site_A": 0.22, "Bader_charge_e": 1.61}, "over_the_lowest_form_eV": {"r²SCAN": 0.0}}], "lowest_form_over_the_lowest_state_of_Mg_here_eV": {"r²SCAN": 0.0, "PBEsol": 0.0, "RPBE": 0.0}}, {"defect": "Mg in place of Ru, with one Ru vacancy", "searched": {"PET-MAD": {"starts": 292, "forms": 252, "paths": 507}, "r²SCAN": {"forms": 23, "paths": 20, "further_tops_looked_at": 7}}, "forms": [{"form": "A", "Mg": {"height_A": 0.63, "neighbours_A": {"Ru": [2.76, 2.78, 2.78, 2.82, 2.83, 2.87, 2.9, 2.9, 2.99, 3.16, 3.19, 3.35]}, "next_atom_beyond_those_A": 3.5, "Voronoi_volume_A3": 18.4, "from_the_nearest_Ru_site_A": 0.55, "Bader_charge_e": 1.59}, "emptiest_Ru_site_before_it_was_emptied": {"height_A": 0.56, "neighbours_A": {"Ru": [2.4, 2.46, 2.55, 2.61, 2.61, 2.64, 2.64, 2.64, 2.83, 3.13, 3.13]}, "next_atom_beyond_those_A": 3.53, "Voronoi_volume_A3": 13.9}, "nearest_atom_to_that_site_now_A": 1.95, "Mg_to_that_A": 1.95, "over_the_lowest_form_eV": {"r²SCAN": 0.0}}, {"form": "B", "Mg": {"height_A": 0.63, "neighbours_A": {"Ru": [2.41, 2.47, 2.54, 2.59, 2.59, 2.63, 2.64, 2.66, 2.8]}, "next_atom_beyond_those_A": 3.21, "Voronoi_volume_A3": 13.9, "from_the_nearest_Ru_site_A": 0.08, "Bader_charge_e": 1.57}, "emptiest_Ru_site_before_it_was_emptied": {"height_A": 0.56, "neighbours_A": {"Ru": [2.4, 2.46, 2.55, 2.61, 2.61, 2.64, 2.64, 2.64, 2.83, 3.13, 3.13]}, "next_atom_beyond_those_A": 3.53, "Voronoi_volume_A3": 13.9}, "nearest_atom_to_that_site_now_A": 2.16, "Mg_to_that_A": 4.26, "over_the_lowest_form_eV": {"r²SCAN": 0.97}}, {"form": "C", "Mg": {"height_A": 0.64, "neighbours_A": {"Ru": [2.61, 2.64, 2.66, 2.68, 2.72, 2.74, 2.74, 2.77, 2.8, 2.83, 2.84]}, "next_atom_beyond_those_A": 3.6, "Voronoi_volume_A3": 14.9, "from_the_nearest_Ru_site_A": 0.15, "Bader_charge_e": 1.59}, "emptiest_Ru_site_before_it_was_emptied": {"height_A": 0.56, "neighbours_A": {"Ru": [2.4, 2.46, 2.55, 2.61, 2.61, 2.64, 2.64, 2.64, 2.83, 3.13, 3.13]}, "next_atom_beyond_those_A": 3.53, "Voronoi_volume_A3": 13.9}, "nearest_atom_to_that_site_now_A": 2.09, "Mg_to_that_A": 4.32, "over_the_lowest_form_eV": {"r²SCAN": 1.08}}, {"form": "D", "Mg": {"height_A": 0.67, "neighbours_A": {"Ru": [2.62, 2.65, 2.71, 2.75, 2.77, 2.82, 2.93, 2.96, 3.0, 3.03, 3.13]}, "next_atom_beyond_those_A": 3.42, "Voronoi_volume_A3": 17.5, "from_the_nearest_Ru_site_A": 0.37, "Bader_charge_e": 1.58}, "emptiest_Ru_site_before_it_was_emptied": {"height_A": 0.67, "neighbours_A": {"Ru": [2.6, 2.61, 2.61, 2.64, 2.64, 2.66, 2.66, 2.68, 2.69, 2.69, 2.78]}, "next_atom_beyond_those_A": 3.67, "Voronoi_volume_A3": 13.8}, "nearest_atom_to_that_site_now_A": 2.28, "Mg_to_that_A": 2.28, "over_the_lowest_form_eV": {"r²SCAN": 1.17}}, {"form": "E", "Mg": {"height_A": 1.82, "neighbours_A": {"Ru": [2.56, 2.6, 2.63, 2.65, 2.68, 2.75, 2.79, 2.84, 2.85, 2.89]}, "next_atom_beyond_those_A": 3.55, "Voronoi_volume_A3": 16.1, "from_the_nearest_Ru_site_A": 0.22, "Bader_charge_e": 1.58}, "emptiest_Ru_site_before_it_was_emptied": {"height_A": 0.56, "neighbours_A": {"Ru": [2.4, 2.46, 2.55, 2.61, 2.61, 2.64, 2.64, 2.64, 2.83, 3.13, 3.13]}, "next_atom_beyond_those_A": 3.53, "Voronoi_volume_A3": 13.9}, "nearest_atom_to_that_site_now_A": 2.16, "Mg_to_that_A": 2.38, "over_the_lowest_form_eV": {"r²SCAN": 1.22}}, {"form": "F", "Mg": {"height_A": 0.64, "neighbours_A": {"Ru": [2.61, 2.65, 2.65, 2.69, 2.71, 2.74, 2.75, 2.84, 2.9, 2.93]}, "next_atom_beyond_those_A": 3.6, "Voronoi_volume_A3": 16.9, "from_the_nearest_Ru_site_A": 0.22, "Bader_charge_e": 1.58}, "emptiest_Ru_site_before_it_was_emptied": {"height_A": 0.87, "neighbours_A": {"Ru": [2.46, 2.61, 2.61, 2.7, 2.7, 2.81, 2.82, 2.83, 2.84, 2.92, 2.92, 3.11]}, "next_atom_beyond_those_A": 3.49, "Voronoi_volume_A3": 14.9}, "nearest_atom_to_that_site_now_A": 2.3, "Mg_to_that_A": 2.4, "over_the_lowest_form_eV": {"r²SCAN": 1.23}}, {"form": "G", "Mg": {"height_A": 0.65, "neighbours_A": {"Ru": [2.64, 2.64, 2.7, 2.7, 2.7, 2.71, 2.72, 2.76, 2.78, 2.78, 2.83]}, "next_atom_beyond_those_A": 3.64, "Voronoi_volume_A3": 14.8, "from_the_nearest_Ru_site_A": 0.1, "Bader_charge_e": 1.59}, "emptiest_Ru_site_before_it_was_emptied": {"height_A": 1.96, "neighbours_A": {"Ru": [2.6, 2.61, 2.61, 2.63, 2.63, 2.66, 2.66, 2.66, 2.66, 2.68, 2.81]}, "next_atom_beyond_those_A": 3.68, "Voronoi_volume_A3": 13.8}, "nearest_atom_to_that_site_now_A": 2.1, "Mg_to_that_A": 4.57, "over_the_lowest_form_eV": {"r²SCAN": 1.82}}, {"form": "H", "Mg": {"height_A": 1.92, "neighbours_A": {"Ru": [2.55, 2.61, 2.62, 2.68, 2.72, 2.79, 2.81, 2.95, 2.99, 2.99]}, "next_atom_beyond_those_A": 3.56, "Voronoi_volume_A3": 17.4, "from_the_nearest_Ru_site_A": 0.44, "Bader_charge_e": 1.57}, "emptiest_Ru_site_before_it_was_emptied": {"height_A": 2.22, "neighbours_A": {"Ru": [2.62, 2.63, 2.63, 2.64, 2.65, 2.65, 2.71, 2.71, 2.75, 2.8, 2.8, 3.11]}, "next_atom_beyond_those_A": 3.76, "Voronoi_volume_A3": 14.2}, "nearest_atom_to_that_site_now_A": 2.27, "Mg_to_that_A": 2.27, "over_the_lowest_form_eV": {"r²SCAN": 2.01}}], "lowest_form_over_the_lowest_state_of_Mg_here_eV": {"r²SCAN": 1.11, "PBEsol": 1.13, "RPBE": 1.02}, "main_hops": [{"hop": 1, "between_forms": ["D", "F"], "atoms_that_move_A": [["Mg", 2.07]], "Mg_at_the_top": {"height_A": 0.61, "neighbours_A": {"Ru": [2.52, 2.56, 2.57, 2.63, 2.89, 3.04, 3.11, 3.11]}, "next_atom_beyond_those_A": 3.19, "Voronoi_volume_A3": 18.5, "Bader_charge_e": 1.57}, "top_over_its_two_ends_eV": {"r²SCAN": [0.34, 0.28]}, "top_over_the_lowest_form_eV": {"r²SCAN": 1.51}}, {"hop": 2, "between_forms": ["G", "C"], "atoms_that_move_A": [["Ru", 2.06]], "Ru_at_the_top": {"height_A": 1.2, "neighbours_A": {"Ru": [2.39, 2.46, 2.48, 2.57, 2.67, 2.71]}, "next_atom_beyond_those_A": 3.07, "Voronoi_volume_A3": 16.0, "Bader_charge_e": 0.04}, "top_over_its_two_ends_eV": {"r²SCAN": [0.18, 0.91]}, "top_over_the_lowest_form_eV": {"r²SCAN": 1.99}}, {"hop": 3, "between_forms": ["E", "B"], "atoms_that_move_A": [["Ru", 2.45], ["Mg", 2.34]], "Mg_at_the_top": {"height_A": 0.72, "neighbours_A": {"Ru": [2.46, 2.5, 2.52, 2.58, 2.6, 2.71, 2.75, 2.83, 2.86]}, "next_atom_beyond_those_A": 3.12, "Voronoi_volume_A3": 14.8, "Bader_charge_e": 1.56}, "top_over_its_two_ends_eV": {"r²SCAN": [0.97, 1.22]}, "top_over_the_lowest_form_eV": {"r²SCAN": 2.19}}, {"hop": 4, "between_forms": ["one that isn't listed", "one that isn't listed"], "atoms_that_move_A": [["Ru", 2.67]], "Ru_at_the_top": {"height_A": 0.46, "neighbours_A": {"Ru": [2.39, 2.45, 2.48, 2.48, 2.66, 2.66, 2.78, 2.95, 2.96]}, "next_atom_beyond_those_A": 3.21, "Voronoi_volume_A3": 15.8, "Bader_charge_e": -0.0}, "top_over_the_lowest_form_eV": {"r²SCAN": 2.36}}, {"hop": 5, "between_forms": ["H", "E"], "atoms_that_move_A": [["Ru", 2.64]], "Ru_at_the_top": {"height_A": 0.75, "neighbours_A": {"Ru": [2.46, 2.52, 2.54, 2.54, 2.56, 2.67, 2.8], "Mg": [2.53]}, "next_atom_beyond_those_A": 3.25, "Voronoi_volume_A3": 15.9, "Bader_charge_e": -0.21}, "top_over_its_two_ends_eV": {"r²SCAN": [0.41, 1.2]}, "top_over_the_lowest_form_eV": {"r²SCAN": 2.42}}], "lowest_route_along_[0001]": {"hops_in_a_repeat": 10, "repeat_A": {"[0001]": 4.26, "[5-720]": 0.0}, "highest_hop": 2, "migration_barrier_eV": {"r²SCAN": 1.99, "PBEsol": 2.17, "RPBE": 1.93}}, "lowest_route_along_[5-720]": {"hops_in_a_repeat": 38, "repeat_A": {"[0001]": 0.0, "[5-720]": 9.75}, "highest_hop": 5, "migration_barrier_eV": {"r²SCAN": 2.42, "PBEsol": 2.57, "RPBE": 2.29}}}, {"defect": "Mg as an interstitial, or on a site beside an interstitial Ru atom", "searched": {"PET-MAD": {"starts": 167, "forms": 67, "paths": 930}, "r²SCAN": {"forms": 16, "paths": 9, "further_tops_looked_at": 20}}, "forms": [{"form": "A", "Mg": {"height_A": 1.86, "neighbours_A": {"Ru": [2.57, 2.68, 2.77, 2.77, 2.88, 2.88, 2.89, 3.01, 3.08, 3.08, 3.13, 3.13]}, "next_atom_beyond_those_A": 3.28, "Voronoi_volume_A3": 17.0, "from_the_nearest_Ru_site_A": 0.43, "Bader_charge_e": 1.6}, "Ru_atom_farthest_off_a_site": {"height_A": 1.65, "neighbours_A": {"Ru": [2.35, 2.41, 2.43, 2.46, 2.57, 2.61]}, "next_atom_beyond_those_A": 2.91, "Voronoi_volume_A3": 14.2, "from_the_nearest_Ru_site_A": 1.28}, "Mg_to_that_A": 3.08, "host_atoms_well_off_their_sites": 4, "over_the_lowest_form_eV": {"r²SCAN": 0.0}}, {"form": "B", "Mg": {"height_A": 1.96, "neighbours_A": {"Ru": [2.55, 2.57, 2.57, 2.58, 2.58, 2.71, 2.71, 2.72, 2.78, 2.84]}, "next_atom_beyond_those_A": 3.48, "Voronoi_volume_A3": 14.7, "from_the_nearest_Ru_site_A": 0.24, "Bader_charge_e": 1.58}, "Ru_atom_farthest_off_a_site": {"height_A": 1.74, "neighbours_A": {"Ru": [2.34, 2.4, 2.42, 2.53, 2.67], "Mg": [2.55]}, "next_atom_beyond_those_A": 2.96, "Voronoi_volume_A3": 14.5, "from_the_nearest_Ru_site_A": 1.31}, "Mg_to_that_A": 2.55, "host_atoms_well_off_their_sites": 4, "over_the_lowest_form_eV": {"r²SCAN": 0.66}}, {"form": "C", "Mg": {"height_A": 1.81, "neighbours_A": {"Ru": [2.44, 2.47, 2.49, 2.53, 2.54, 2.71]}, "next_atom_beyond_those_A": 2.99, "Voronoi_volume_A3": 15.3, "from_the_nearest_Ru_site_A": 1.13, "Bader_charge_e": 1.56}, "Ru_atom_farthest_off_a_site": {"height_A": 0.21, "neighbours_A": {"Ru": [2.25, 2.49, 2.5, 2.52, 2.54, 2.61, 2.73, 2.74, 2.77, 2.85]}, "next_atom_beyond_those_A": 3.34, "Voronoi_volume_A3": 13.2, "from_the_nearest_Ru_site_A": 1.32}, "Mg_to_that_A": 4.09, "host_atoms_well_off_their_sites": 3, "over_the_lowest_form_eV": {"r²SCAN": 0.91}}, {"form": "D", "Mg": {"height_A": 1.74, "neighbours_A": {"Ru": [2.23, 2.36, 2.51, 2.51, 2.54, 2.61, 2.69, 2.69]}, "next_atom_beyond_those_A": 3.05, "Voronoi_volume_A3": 13.4, "from_the_nearest_Ru_site_A": 0.8, "Bader_charge_e": 1.55}, "Ru_atom_farthest_off_a_site": {"height_A": 0.34, "neighbours_A": {"Mg": [2.23], "Ru": [2.46, 2.47, 2.5, 2.56, 2.56, 2.6, 2.6, 2.71]}, "next_atom_beyond_those_A": 3.09, "Voronoi_volume_A3": 12.6, "from_the_nearest_Ru_site_A": 1.44}, "Mg_to_that_A": 2.23, "host_atoms_well_off_their_sites": 1, "over_the_lowest_form_eV": {"r²SCAN": 0.92}}, {"form": "E", "Mg": {"height_A": 0.64, "neighbours_A": {"Ru": [2.25, 2.31, 2.37, 2.53, 2.55, 2.56, 2.58, 2.59, 2.74]}, "next_atom_beyond_those_A": 3.26, "Voronoi_volume_A3": 12.1, "from_the_nearest_Ru_site_A": 1.72, "Bader_charge_e": 1.55}, "over_the_lowest_form_eV": {"r²SCAN": 1.04}}], "lowest_form_over_the_lowest_state_of_Mg_here_eV": {"r²SCAN": 1.99, "PBEsol": 2.22, "RPBE": 1.89}, "main_hops": [{"hop": 1, "between_forms": ["C", "D"], "atoms_that_move_A": [["Ru", 1.72], ["Ru", 1.38], ["Mg", 1.25]], "Mg_at_the_top": {"height_A": 1.76, "neighbours_A": {"Ru": [2.28, 2.37, 2.47, 2.47, 2.58, 2.68, 2.73]}, "next_atom_beyond_those_A": 3.05, "Voronoi_volume_A3": 13.9, "Bader_charge_e": 1.55}, "top_over_its_two_ends_eV": {"r²SCAN": [0.69, 0.67]}, "top_over_the_lowest_form_eV": {"r²SCAN": 1.6}}, {"hop": 2, "between_forms": ["one that isn't listed", "C"], "atoms_that_move_A": [["Ru", 1.91], ["Mg", 1.78], ["Ru", 1.52]], "Mg_at_the_top": {"height_A": 1.81, "neighbours_A": {"Ru": [2.43, 2.52, 2.55, 2.59, 2.7, 2.83, 2.9, 2.92]}, "next_atom_beyond_those_A": 3.19, "Voronoi_volume_A3": 16.1, "Bader_charge_e": 1.57}, "top_over_the_lowest_form_eV": {"r²SCAN": 1.81}}, {"hop": 3, "between_forms": ["B", "E"], "atoms_that_move_A": [["Ru", 2.14], ["Mg", 1.97], ["Ru", 1.44], ["Ru", 1.19], ["Ru", 1.15]], "Mg_at_the_top": {"height_A": 1.15, "neighbours_A": {"Ru": [2.3, 2.47, 2.51, 2.52, 2.56, 2.62, 2.71, 2.75, 2.82, 2.85]}, "next_atom_beyond_those_A": 3.15, "Voronoi_volume_A3": 13.3, "Bader_charge_e": 1.57}, "top_over_its_two_ends_eV": {"r²SCAN": [1.17, 0.79]}, "top_over_the_lowest_form_eV": {"r²SCAN": 1.83}}], "lowest_route_along_[0001]": {"hops_in_a_repeat": 6, "repeat_A": {"[0001]": 4.26, "[5-720]": 0.0}, "highest_hop": 1, "migration_barrier_eV": {"r²SCAN": 1.6, "PBEsol": 1.51, "RPBE": 1.55}}, "lowest_route_along_[5-720]": {"hops_in_a_repeat": 16, "repeat_A": {"[0001]": 0.0, "[5-720]": 9.75}, "highest_hop": 3, "migration_barrier_eV": {"r²SCAN": 1.83, "PBEsol": 1.82, "RPBE": 1.79}}}], "result": {"in the perfect crystal": {"carried_in_r²SCAN_by": "Mg in place of Ru, with one Ru vacancy", "activation_energy_eV": {"r²SCAN": 4.9, "PBEsol": 5.16, "RPBE": 4.54}}, "along [0001]": {"carried_in_r²SCAN_by": "Mg in place of Ru, with one Ru vacancy", "activation_energy_eV": {"r²SCAN": 3.11, "PBEsol": 3.31, "RPBE": 2.96}}, "along [5-720]": {"carried_in_r²SCAN_by": "Mg in place of Ru, with one Ru vacancy", "activation_energy_eV": {"r²SCAN": 3.54, "PBEsol": 3.7, "RPBE": 3.32}}, "segregation_energy_eV_negative_if_bound": {"r²SCAN": -1.3, "PBEsol": -1.33, "RPBE": -1.25}, "easiest_top_over_the_lowest_state_in_the_perfect_crystal_eV": {"r²SCAN": 1.81, "PBEsol": 1.97, "RPBE": 1.71}, "easiest_direction_less_the_perfect_crystal_eV": {"r²SCAN": -1.79, "PBEsol": -1.85, "RPBE": -1.58}, "agreement": "The methods agree on the sign. In r²SCAN, PBEsol and RPBE the activation energy is lower along the boundary. They span 0.27 eV, or 15% of the largest.", "with_the_segregation_energy_counted": {"about": "That difference plus the segregation energy is the change in the activation energy of the flux of Mg, while it's dilute and in equilibrium with the perfect crystal. A strongly bound one soon fills its sites, and then gains less.", "easiest_direction_less_the_perfect_crystal_eV": {"r²SCAN": -3.09, "PBEsol": -3.19, "RPBE": -2.83}, "agreement": "The methods agree on the sign. In r²SCAN, PBEsol and RPBE that flux has a lower activation energy along the boundary. They span 0.36 eV, or 11% of the largest."}, "log10_rates": {"about": "The common logarithm of (kT/h) exp(−E/kT), per second, with that activation energy as E. The prefactor is assumed, and entropies and correlation are left out, so it may be off by a few powers of ten.", "at_100_C": {"easiest direction": {"r²SCAN": -29.1, "PBEsol": -31.8, "RPBE": -27.1, "spread": 4.7}, "perfect crystal": {"r²SCAN": -53.3, "PBEsol": -56.8, "RPBE": -48.4, "spread": 8.4}}, "at_400_C": {"easiest direction": {"r²SCAN": -10.1, "PBEsol": -11.6, "RPBE": -9.0, "spread": 2.6}, "perfect crystal": {"r²SCAN": -23.5, "PBEsol": -25.5, "RPBE": -20.8, "spread": 4.7}}}}, "structures": {"of": "Mg in place of Ru, with one Ru vacancy, at the boundary, relaxed in r²SCAN", "cell_A": [[8.5247, 0.0, 0.0], [4.2623, 9.7498, 0.0], [0.0, 0.0, 23.9904]], "boundary_at_z_A": 12.0, "symbols": "Ru Ru Ru Ru Ru Ru Ru Ru Ru Ru Ru Ru Ru Ru Ru Ru Ru Ru Ru Ru Ru Ru Ru Ru Ru Ru Ru Ru Ru Ru Ru Ru Ru Ru Ru Ru Ru Ru Ru Ru Ru Ru Ru Ru Ru Ru Ru Ru Ru Ru Ru Ru Ru Ru Ru Ru Ru Ru Ru Ru Ru Ru Ru Ru Ru Ru Ru Ru Ru Ru Ru Ru Ru Ru Ru Ru Ru Ru Ru Ru Ru Ru Ru Ru Ru Ru Ru Ru Ru Ru Ru Ru Ru Ru Ru Ru Ru Ru Ru Ru Ru Ru Ru Ru Ru Ru Ru Ru Ru Ru Ru Ru Ru Ru Ru Ru Ru Ru Ru Ru Ru Ru Ru Ru Ru Ru Ru Ru Ru Ru Ru Ru Ru Ru Ru Ru Ru Ru Ru Ru Ru Ru Mg", "lowest_form_A": [[3.2, 2.25, 0.56], [1.07, 8.08, 0.67], [3.2, 9.56, 0.87], [1.07, 5.43, 0.98], [3.2, 6.9, 1.82], [1.07, 2.8, 1.96], [1.07, 7.67, 22.03], [3.2, 2.03, 22.17], [1.07, 0.56, 23.01], [3.2, 4.69, 23.12], [1.07, 3.2, 23.32], [3.2, 7.13, 23.43], [7.46, 2.25, 0.56], [5.33, 8.08, 0.67], [7.46, 9.56, 0.87], [5.33, 5.43, 0.98], [7.46, 6.9, 1.82], [5.33, 2.8, 1.96], [5.33, 7.67, 22.03], [7.46, 2.03, 22.17], [5.33, 0.56, 23.01], [7.46, 4.69, 23.12], [5.33, 3.2, 23.32], [7.46, 7.13, 23.43], [3.2, 4.31, 2.22], [1.07, 0.19, 2.49], [3.2, 1.64, 3.05], [1.07, 7.28, 3.24], [3.2, 8.79, 3.58], [1.07, 4.68, 3.75], [3.2, 6.15, 4.33], [1.07, 2.04, 4.54], [3.19, 3.55, 4.88], [1.07, 9.18, 5.09], [3.2, 0.92, 5.63], [1.07, 6.55, 5.84], [3.2, 8.06, 6.2], [1.07, 3.93, 6.42], [3.2, 5.42, 6.92], [1.07, 1.32, 7.15], [3.2, 2.81, 7.47], [1.07, 8.47, 7.69], [3.2, 0.2, 8.28], [1.07, 5.81, 8.42], [3.2, 7.32, 8.77], [1.07, 3.19, 8.97], [3.22, 4.68, 9.54], [1.07, 0.55, 9.85], [3.18, 2.08, 10.1], [1.07, 7.7, 10.18], [3.19, 9.2, 11.02], [3.2, 6.54, 11.33], [1.07, 7.51, 12.54], [3.19, 1.7, 12.61], [1.07, 0.22, 12.77], [3.31, 4.34, 12.99], [1.07, 2.86, 13.67], [3.19, 6.94, 13.96], [1.07, 5.44, 14.23], [3.2, 9.56, 14.45], [1.07, 8.11, 15.03], [3.2, 2.45, 15.2], [1.07, 0.97, 15.52], [3.2, 5.06, 15.74], [1.07, 3.57, 16.23], [3.2, 7.7, 16.51], [1.07, 6.19, 16.84], [3.19, 0.56, 17.05], [1.07, 8.82, 17.61], [3.19, 3.19, 17.79], [1.07, 1.68, 18.15], [3.2, 5.8, 18.36], [1.07, 4.32, 18.89], [3.2, 8.43, 19.12], [1.07, 6.93, 19.45], [3.2, 1.28, 19.66], [1.07, 9.56, 20.24], [3.2, 3.92, 20.4], [1.07, 2.41, 20.74], [3.2, 6.51, 20.95], [1.07, 5.06, 21.5], [3.2, 9.19, 21.77], [7.46, 4.31, 2.22], [5.33, 0.19, 2.49], [7.46, 1.64, 3.05], [5.33, 7.28, 3.24], [7.46, 8.79, 3.58], [5.33, 4.68, 3.75], [7.46, 6.15, 4.33], [5.33, 2.05, 4.54], [7.46, 3.55, 4.88], [5.33, 9.19, 5.08], [7.46, 0.92, 5.63], [5.33, 6.56, 5.83], [7.45, 8.06, 6.2], [5.33, 3.94, 6.38], [7.46, 5.42, 6.92], [5.33, 1.31, 7.15], [7.45, 2.81, 7.47], [5.33, 8.49, 7.72], [7.46, 0.2, 8.28], [5.33, 5.81, 8.41], [7.46, 7.32, 8.77], [5.33, 3.22, 8.97], [7.43, 4.68, 9.54], [5.33, 0.57, 9.8], [7.48, 2.08, 10.1], [5.33, 7.69, 10.18], [7.47, 9.2, 11.02], [5.33, 5.1, 11.18], [7.46, 6.54, 11.33], [5.33, 2.62, 11.43], [5.33, 7.49, 12.57], [7.47, 1.7, 12.61], [5.33, 0.23, 12.84], [7.34, 4.34, 12.98], [5.33, 2.82, 13.82], [7.46, 6.95, 13.96], [5.33, 5.45, 14.25], [7.46, 9.56, 14.45], [5.33, 8.12, 15.02], [7.46, 2.45, 15.2], [5.33, 0.95, 15.56], [7.46, 5.06, 15.74], [5.33, 3.59, 16.3], [7.46, 7.7, 16.51], [5.33, 6.2, 16.86], [7.47, 0.56, 17.05], [5.33, 8.83, 17.6], [7.47, 3.19, 17.79], [5.33, 1.68, 18.16], [7.46, 5.8, 18.36], [5.33, 4.32, 18.9], [7.46, 8.43, 19.12], [5.33, 6.93, 19.46], [7.46, 1.28, 19.66], [5.33, 9.56, 20.24], [7.46, 3.92, 20.4], [5.33, 2.41, 20.75], [7.46, 6.51, 20.94], [5.33, 5.07, 21.5], [7.46, 9.19, 21.77], [1.07, 4.57, 11.36]], "top_of_the_easiest_route_A": [[3.2, 2.25, 0.56], [1.07, 8.08, 0.67], [3.2, 9.56, 0.87], [1.07, 5.43, 0.98], [3.2, 6.9, 1.82], [1.07, 2.8, 1.96], [1.07, 7.67, 22.03], [3.2, 2.03, 22.17], [1.07, 0.56, 23.01], [3.2, 4.69, 23.12], [1.07, 3.2, 23.32], [3.2, 7.13, 23.43], [7.46, 2.25, 0.56], [5.33, 8.08, 0.67], [7.46, 9.56, 0.87], [5.33, 5.43, 0.98], [7.46, 6.9, 1.82], [5.33, 2.8, 1.96], [5.33, 7.67, 22.03], [7.46, 2.03, 22.17], [5.33, 0.56, 23.01], [7.46, 4.69, 23.12], [5.33, 3.2, 23.32], [7.46, 7.13, 23.43], [3.19, 4.31, 2.23], [1.06, 0.18, 2.49], [3.19, 1.64, 3.05], [1.06, 7.28, 3.25], [3.19, 8.78, 3.59], [1.06, 4.68, 3.76], [3.19, 6.14, 4.33], [1.06, 2.04, 4.55], [3.19, 3.54, 4.91], [1.06, 9.18, 5.1], [3.19, 0.92, 5.64], [1.06, 6.54, 5.85], [3.19, 8.06, 6.22], [1.05, 3.93, 6.4], [3.19, 5.41, 6.95], [1.07, 1.3, 7.17], [3.18, 2.81, 7.53], [1.06, 8.46, 7.68], [3.19, 0.18, 8.29], [1.06, 5.79, 8.45], [3.19, 7.29, 8.78], [0.94, 3.24, 8.97], [3.17, 4.56, 9.5], [1.05, 0.52, 9.8], [1.01, 7.68, 10.19], [3.21, 9.22, 11.0], [1.03, 4.7, 11.34], [2.34, 2.38, 10.8], [1.04, 7.5, 12.54], [3.24, 1.54, 12.85], [1.04, 0.19, 12.82], [3.25, 4.24, 13.06], [1.05, 2.9, 13.53], [3.22, 6.95, 13.94], [1.08, 5.44, 14.16], [3.21, 9.57, 14.47], [1.1, 8.11, 15.03], [3.2, 2.5, 15.18], [1.08, 0.97, 15.51], [3.21, 5.06, 15.72], [1.07, 3.58, 16.22], [3.21, 7.71, 16.49], [1.08, 6.19, 16.85], [3.21, 0.57, 17.06], [1.08, 8.84, 17.6], [3.2, 3.2, 17.78], [1.08, 1.7, 18.14], [3.21, 5.81, 18.36], [1.08, 4.32, 18.88], [3.21, 8.44, 19.11], [1.07, 6.93, 19.44], [3.2, 1.29, 19.65], [1.07, 9.56, 20.24], [3.2, 3.92, 20.39], [1.07, 2.42, 20.74], [3.2, 6.52, 20.94], [1.07, 5.07, 21.49], [3.2, 9.19, 21.77], [7.46, 4.31, 2.23], [5.32, 0.18, 2.49], [7.46, 1.63, 3.05], [5.32, 7.28, 3.25], [7.46, 8.78, 3.59], [5.32, 4.67, 3.76], [7.46, 6.15, 4.34], [5.32, 2.04, 4.55], [7.45, 3.55, 4.88], [5.32, 9.18, 5.1], [7.45, 0.91, 5.64], [5.32, 6.55, 5.84], [7.45, 8.08, 6.22], [5.32, 3.94, 6.39], [7.44, 5.41, 6.93], [5.3, 1.29, 7.16], [7.43, 2.8, 7.45], [5.32, 8.46, 7.71], [7.45, 0.16, 8.28], [5.3, 5.79, 8.47], [7.46, 7.3, 8.76], [5.38, 3.22, 8.98], [7.45, 4.66, 9.54], [5.36, 0.51, 9.77], [7.42, 2.06, 10.14], [5.39, 7.67, 10.19], [7.46, 9.16, 11.01], [5.44, 4.91, 11.2], [7.48, 6.52, 11.34], [4.86, 2.44, 11.27], [5.39, 7.48, 12.55], [7.47, 1.74, 12.52], [5.4, 0.22, 12.82], [7.46, 4.36, 13.02], [5.42, 2.87, 13.7], [7.47, 6.98, 13.96], [5.34, 5.45, 14.21], [7.47, 9.5, 14.54], [5.33, 8.12, 15.02], [7.49, 2.47, 15.15], [5.36, 0.98, 15.53], [7.48, 5.08, 15.72], [5.34, 3.59, 16.26], [7.47, 7.69, 16.53], [5.34, 6.19, 16.85], [7.48, 0.58, 17.04], [5.34, 8.84, 17.59], [7.48, 3.2, 17.77], [5.34, 1.69, 18.14], [7.47, 5.8, 18.36], [5.34, 4.32, 18.89], [7.47, 8.44, 19.12], [5.34, 6.94, 19.45], [7.47, 1.29, 19.65], [5.33, 9.56, 20.24], [7.47, 3.92, 20.39], [5.33, 2.42, 20.74], [7.47, 6.52, 20.94], [5.33, 5.07, 21.5], [7.46, 9.19, 21.77], [3.18, 6.4, 11.35]]}, "notes_on_the_results": {"doubts": ["For Mg as an interstitial, or on a site beside an interstitial Ru atom, at the boundary: its highest hop along [5-720] moves 5 atoms at once, by 7.9 Å in all, in a cell only 8.5 Å wide, so its barrier may depend on that width."]}, "run_times": ["search for forms and paths on the learned potential PET-MAD, 23 runs (95 to 145 atoms): 2 to 3,198 s each on 8 vCPUs (AMD EPYC, Intel Xeon).", "search for forms and paths on the learned potential PET-MAD, 2 runs (143 to 145 atoms): 2,894 to 6,254 s each on 16 vCPUs (AMD EPYC).", "force constants on the learned potential PET-MAD, from which DFT's optimiser starts, 23 runs (143 to 145 atoms): 37 to 292 s each on 8 vCPUs (AMD EPYC, Intel Xeon).", "r²SCAN relaxations of forms, paths and saddles in the DFT code, 28 runs (143 to 145 atoms): 12 to 196 s each on one H100.", "r²SCAN single point, with a search for lower electronic states, in the DFT code, 22 runs (143 to 145 atoms): 50 to 83 s each on one H100.", "PBEsol stresses of the perfect crystal, for its lattice, in the DFT code (2 atoms): 13 s on 16 vCPUs (AMD EPYC).", "PBEsol single point, with a search for lower electronic states, in the DFT code, 8 runs (143 to 145 atoms): 22 to 26 s each on one H100.", "RPBE stresses of the perfect crystal, for its lattice, in the DFT code (2 atoms): 13 s on 16 vCPUs (AMD EPYC).", "RPBE single point, with a search for lower electronic states, in the DFT code, 8 runs (143 to 145 atoms): 24 to 31 s each on one H100.", "r²SCAN single point, with a search for lower electronic states, in the DFT code (144 atoms): 60 s on one H200.", "PBEsol single point, with a search for lower electronic states, in the DFT code (144 atoms): 22 s on one H200.", "RPBE single point, with a search for lower electronic states, in the DFT code (144 atoms): 25 s on one H200.", "r²SCAN relaxations of forms, paths and saddles in the DFT code, 8 runs (95 to 96 atoms): 200 to 786 s each on 8 vCPUs (AMD EPYC, AMD EPYC 9755).", "r²SCAN single point, with a search for lower electronic states, in the DFT code, 8 runs (95 to 96 atoms): 676 to 1,234 s each on 8 vCPUs (AMD EPYC, AMD EPYC 9755).", "PBEsol single point, with a search for lower electronic states, in the DFT code, 5 runs (95 to 96 atoms): 238 to 460 s each on 8 vCPUs (AMD EPYC, Intel Xeon).", "RPBE single point, with a search for lower electronic states, in the DFT code, 5 runs (95 to 96 atoms): 251 to 558 s each on 8 vCPUs (AMD EPYC, AMD EPYC 9755, Intel Xeon)."]}